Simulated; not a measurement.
{"series": "Core levels after adsorption of butyl compounds, BuX, on amorphous HfO₂ with 6.7 OH per nm²", "what_changes": "the head group X", "about": "These values are gathered from the members' own records, and the series may have further members that aren't given here. A pair of members is compared in the methods that have both. The methods disagree on it if two put it in opposite orders, each by more than any stated margin, and it's otherwise too close to tell if one is within that margin. Signs are counted likewise. A percentage is null where the mean size is within the margin. Agreement between methods doesn't show that they're right.", "quantities": [{"quantity": "shift of the named atom's line from the free molecule's, in eV", "methods_and_checks": ["Plane-wave PAW DFT in VASP 6.6.1, as the difference of total energies with and without a core hole, corrected on a surface for the hole's periodic images. Each functional takes the same structure, which r²SCAN+rVV10 in our DFT code relaxed, mostly from a learned potential's proposal. Each element's binding energies are tied to one measured line, so the functionals' agreement on their size shows little, and it's their changes between members that test them. The runs have a frozen core, and on our test molecules r²SCAN's 2p shifts of Al, Si, P and S were on average 6 to 7% larger than all-electron PySCF's, by up to 0.6 eV, and some metals' were off by as large a share or more. A small shift whose initial- and final-state parts nearly cancel can be off by a larger one. A member with unlike atoms of an element gives the sort that its note names. Unless the quantity names an element, that atom can be of another element from one member to the next, as the one that binds comes first. Outside metals each face has its own zero, its vacuum level, so a change of binding energy between faces includes that of their potentials, and spectra wouldn't show it as it stands. Members can differ in their site and coverage, and their own records have the known errors."], "members": [{"member": "BuNH2", "note": "1s of N in BuNH2, bonded to 2 H and C, and to Hf of the surface; counted from free BuNH2's N bonded to 2 H and C; its sort is unchecked against measurements", "r²SCAN": -0.24, "HSE06": -0.22, "PBEsol": -0.34}, {"member": "BuOH", "note": "1s of O in BuOH, bonded to H and C, and to Hf of the surface; counted from free BuOH's O bonded to H and C; its sort is unchecked against measurements", "r²SCAN": -1.14, "HSE06": -1.13, "PBEsol": -1.23}, {"member": "BuSH", "note": "2p3/2 of S in BuSH, bonded to H and C, and to Hf of the surface; counted from free BuSH's S bonded to H and C; its sort is unchecked against measurements", "r²SCAN": -0.86, "HSE06": -0.82, "PBEsol": -0.96}], "agreement": {"margin": 0.1, "all methods": {"on_each_member's_sign": {"agree": 3, "disagree": 0}, "on_each_pair's_order": {"agree": 3, "disagree": 0}}, "HSE06 against r²SCAN": {"on_each_member's_sign": {"agree": 3, "disagree": 0}, "on_each_pair's_order": {"agree": 3, "disagree": 0}, "mean_difference": 0.0233, "mean_absolute_difference_as_percent_of_the_mean_size": 3.1, "mean_absolute_difference_in_changes_between_members_as_percent_of_their_mean_size": 3.3}, "PBEsol against r²SCAN": {"on_each_member's_sign": {"agree": 3, "disagree": 0}, "on_each_pair's_order": {"agree": 3, "disagree": 0}, "mean_difference": -0.0967, "mean_absolute_difference_as_percent_of_the_mean_size": 12.9, "mean_absolute_difference_in_changes_between_members_as_percent_of_their_mean_size": 1.1}}}, {"quantity": "C 1s binding energy from the clean face's vacuum level, in eV", "methods_and_checks": ["Plane-wave PAW DFT in VASP 6.6.1, as the difference of total energies with and without a core hole, corrected on a surface for the hole's periodic images. Each functional takes the same structure, which r²SCAN+rVV10 in our DFT code relaxed, mostly from a learned potential's proposal. Each element's binding energies are tied to one measured line, so the functionals' agreement on their size shows little, and it's their changes between members that test them. The runs have a frozen core, and on our test molecules r²SCAN's 2p shifts of Al, Si, P and S were on average 6 to 7% larger than all-electron PySCF's, by up to 0.6 eV, and some metals' were off by as large a share or more. A small shift whose initial- and final-state parts nearly cancel can be off by a larger one. A member with unlike atoms of an element gives the sort that its note names. Unless the quantity names an element, that atom can be of another element from one member to the next, as the one that binds comes first. Outside metals each face has its own zero, its vacuum level, so a change of binding energy between faces includes that of their potentials, and spectra wouldn't show it as it stands. Members can differ in their site and coverage, and their own records have the known errors."], "members": [{"member": "BuNH2", "note": "1s of C in BuNH2, bonded to 2 H, N and C; its sort is unchecked against measurements", "r²SCAN": 290.66, "HSE06": 290.72, "PBEsol": 290.58}, {"member": "BuOH", "note": "1s of C in BuOH, bonded to 2 H, O and C; its sort is unchecked against measurements", "r²SCAN": 291.36, "HSE06": 291.43, "PBEsol": 291.27}, {"member": "BuSH", "note": "1s of C in BuSH, bonded to 2 H, C and S; its sort is unchecked against measurements", "r²SCAN": 290.21, "HSE06": 290.28, "PBEsol": 290.14}], "agreement": {"margin": 0.1, "all methods": {"on_each_member's_sign": {"agree": 3, "disagree": 0}, "on_each_pair's_order": {"agree": 3, "disagree": 0}}, "HSE06 against r²SCAN": {"on_each_member's_sign": {"agree": 3, "disagree": 0}, "on_each_pair's_order": {"agree": 3, "disagree": 0}, "mean_difference": 0.0667, "mean_absolute_difference_as_percent_of_the_mean_size": 0.0, "mean_absolute_difference_in_changes_between_members_as_percent_of_their_mean_size": 0.9}, "PBEsol against r²SCAN": {"on_each_member's_sign": {"agree": 3, "disagree": 0}, "on_each_pair's_order": {"agree": 3, "disagree": 0}, "mean_difference": -0.08, "mean_absolute_difference_as_percent_of_the_mean_size": 0.0, "mean_absolute_difference_in_changes_between_members_as_percent_of_their_mean_size": 1.7}}}, {"quantity": "shift from the substrate's own line, of a surface atom that the species has changed, in eV", "methods_and_checks": ["Plane-wave PAW DFT in VASP 6.6.1, as the difference of total energies with and without a core hole, corrected on a surface for the hole's periodic images. Each functional takes the same structure, which r²SCAN+rVV10 in our DFT code relaxed, mostly from a learned potential's proposal. Each element's binding energies are tied to one measured line, so the functionals' agreement on their size shows little, and it's their changes between members that test them. The runs have a frozen core, and on our test molecules r²SCAN's 2p shifts of Al, Si, P and S were on average 6 to 7% larger than all-electron PySCF's, by up to 0.6 eV, and some metals' were off by as large a share or more. A small shift whose initial- and final-state parts nearly cancel can be off by a larger one. A member with unlike atoms of an element gives the sort that its note names. Unless the quantity names an element, that atom can be of another element from one member to the next, as the one that binds comes first. Outside metals each face has its own zero, its vacuum level, so a change of binding energy between faces includes that of their potentials, and spectra wouldn't show it as it stands. Members can differ in their site and coverage, and their own records have the known errors."], "members": [{"member": "BuNH2", "note": "4f7/2 of surface Hf bonded to 6 O, and to N of the species; its sort is unchecked against measurements", "r²SCAN": 0.21, "HSE06": 0.22, "PBEsol": 0.18}, {"member": "BuOH", "note": "4f7/2 of surface Hf bonded to 6 O, and to O of the species; its sort is unchecked against measurements", "r²SCAN": 0.43, "HSE06": 0.46, "PBEsol": 0.39}, {"member": "BuSH", "note": "4f7/2 of surface Hf bonded to 6 O, and to S of the species; its sort is unchecked against measurements", "r²SCAN": 0.2, "HSE06": 0.22, "PBEsol": 0.18}], "agreement": {"margin": 0.1, "all methods": {"on_each_member's_sign": {"agree": 3, "disagree": 0}, "on_each_pair's_order": {"agree": 2, "disagree": 0, "too_close_to_tell": 1}}, "HSE06 against r²SCAN": {"on_each_member's_sign": {"agree": 3, "disagree": 0}, "on_each_pair's_order": {"agree": 2, "disagree": 0, "too_close_to_tell": 1}, "mean_difference": 0.02, "mean_absolute_difference_as_percent_of_the_mean_size": 7.1, "mean_absolute_difference_in_changes_between_members_as_percent_of_their_mean_size": 8.7}, "PBEsol against r²SCAN": {"on_each_member's_sign": {"agree": 3, "disagree": 0}, "on_each_pair's_order": {"agree": 2, "disagree": 0, "too_close_to_tell": 1}, "mean_difference": -0.03, "mean_absolute_difference_as_percent_of_the_mean_size": 10.7, "mean_absolute_difference_in_changes_between_members_as_percent_of_their_mean_size": 8.7}}}]}